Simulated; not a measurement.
{"formula": "Ba2CdBiSb", "space_group": "Cmc2_1", "property": "band gap", "method": {"name": "HSE06, without phonons or spin–orbit coupling, but for the values that name the coupling", "program": "dft", "known_error": "In our tests on 56 compounds of Tl, Pb or Bi, HSE06 without spin–orbit coupling missed the measured gap by 0.5 eV on average, and was usually too wide."}, "notes": ["The change that spin–orbit coupling makes to the gap is from HSE06 made self-consistent with it.", "The gap with the coupling is the one to compare with measurement.", "In our tests on 16 gaps under 4 eV, HSE06 with the coupling was 0.2 eV narrower than measured on average, and it can be 1 eV narrower in an ionic crystal.", "The remaining notes are on the crystal's structure and ground state.", "The ground state's two gaps alone don't show whether spin–orbit coupling has inverted the bands."], "caution": "Some of these results are doubtful; see the notes after them.", "values": {"band_gap_eV": 0.77, "gap_type": "direct", "valence_top_at": "Γ", "conduction_bottom_at": "Γ", "least_direct_gap_eV": 0.77, "band_gap_with_spin_orbit_eV": 0.43, "gap_type_with_spin_orbit": "indirect, but nearly direct", "least_direct_gap_with_spin_orbit_eV": 0.46}, "structure": {"cell": {"a": 4.944, "b": 18.374, "c": 8.495}, "sites": [["Ba", "4a", 0, 0.0305, 0], ["Ba", "4a", 0, 0.2097, 0.3379], ["Cd", "4a", 0, 0.4086, 0.154], ["Bi", "4a", 0, 0.4325, 0.7905], ["Sb", "4a", 0, 0.1676, 0.7332]], "relaxed_in": "r²SCAN+rVV10", "starting_structure": "a calculated one from the Open Quantum Materials Database"}, "ground_state": {"method": "r²SCAN+rVV10", "program": "dft", "energy_above_hull_meV_per_atom": 0, "band_gap_eV": 0.56, "band_gap_with_spin_orbit_eV": 0.3, "magnetic_order": "none"}, "notes_on_the_results": {"notes": ["In so narrow a gap the coupling may have inverted the bands, which this calculation doesn't check."]}, "run_times": {"this_property": ["HSE06 single point with band energies (10 atoms, 48 k-points, bands at 2 k-points): 24 s on 32 vCPUs (Intel Xeon).", "HSE06 single point with band energies, 2 runs (10 atoms, bands at 3 k-points): 19 s (12 k-points) and 28 s (36 k-points) on 16 vCPUs (Intel Xeon).", "HSE06+SOC single point with band energies (10 atoms, 36 k-points, bands at 2 k-points): 1.8 min on 32 vCPUs (AMD EPYC).", "Together these used 82 vCPU-minutes."]}}